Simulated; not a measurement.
{"formula": "Mn3Co4As", "space_group": "I4/mmm", "property": "optical response and colour of a metal", "method": {"name": "r²SCAN", "program": "dft", "known_error": "In our tests on 21 metals, its reflectance near 633 nm missed the measured one by 4 percentage points in the median, but by 19 to 28 in copper, TiN and AuAl₂, and in an earlier test by 38 in VN."}, "notes": ["The spectrum is that of independent particles, without local fields or spin–orbit coupling. The free electrons' damping isn't calculated, but taken as 0.1 eV. The transitions between bands are smeared by 0.1 eV, and their lifetimes, which would smooth peaks and dips, are left out.", "A reflectance is a flat surface's at normal incidence, and the colour is that of its mirror reflection in daylight. They and ε are means over polarisations. The film is free-standing and has that mean ε, and the sunlight is AM1.5G. The sphere is far smaller than the wavelength, and a value for a range is a mean over photon energy. The dip is the lowest clear local minimum from 390 to 750 nm, and its place is only rough.", "These are the figures of the magnetic order that is given, and can change much with that order. The plasma energy and colour can be far off if the moments are false.", "The lowest plasmon is taken as the first energy at which ε₁ rises through zero with an ε₂ under 2, or under 5 if that zero is sharp. The strongest peak of energy loss can lie far higher. Over 8 eV ε₁ often grazes zero, so the plasmon can be many eV wide, and another zero could have counted. Its energy hasn't been tested against measurement.", "The remaining notes are on the crystal's structure and ground state.", "r²SCAN puts the magnetic metals Cr, Fe and Co too low in energy beside many of their compounds, so one that has been made can seem unstable, most of all where that element is among its competing phases.", "r²SCAN can give a metal moments that are too large, or that the real one lacks, and can choose the wrong order.", "r²SCAN's large moments on Mn made several metals' volumes over 5% too large in our tests."], "structure": {"cell": {"a": 4.03, "c": 11.442}, "sites": [["Mn", "2a", 0, 0, 0], ["Mn", "4e", 0, 0, 0.2509], ["Co", "8g", 0, 0.5, 0.1235], ["As", "2b", 0, 0, 0.5]], "relaxed_in": "r²SCAN", "starting_structure": "a guess, made by putting other elements into another crystal's structure, and relaxing or resizing it with learned potentials"}, "values": {"unscreened_plasma_energy_of_free_electrons_eV": 3.09, "polarisation_of_plasmon_and_onset": "none, as they are those of the mean ε", "lowest_plasmon_eV": 17.2, "interband_onset_eV": null, "reflectance_percent": {"450 nm": 55, "550 nm": 50, "633 nm": 42, "650 nm": 41}, "permittivity_at_633_nm": {"ε1": 16, "ε2": 12}, "dip_in_reflectance": {"wavelength_nm": 750, "reflectance_percent": 39}, "interband_ε2": {"0.5 eV": 69, "0.75 eV": 32, "1 eV": 21, "1.25 eV": 15, "1.5 eV": 12, "2 eV": 12, "3 eV": 27, "5 eV": 8.0}, "colour_CIELAB": {"L*": 76, "a*": -5, "b*": -6, "C*": 8}, "sunlight_absorbed_by_an_opaque_piece_percent": 48, "daylight_through_a_10_nm_film_percent": 20, "width_of_hyperbolic_range_eV": 0.0, "absorption_of_a_small_sphere_in_water_um2_per_um3": {"400 to 700 nm": 7.3, "700 to 1350 nm": 6.9}, "mean_interband_ε2_from_800_to_2500_nm": 26}, "ground_state": {"method": "r²SCAN", "program": "dft", "energy_above_hull_meV_per_atom": 33, "magnetic_order": "ferromagnetic"}, "notes_on_the_results": {"notes": ["The mean ε₁ first rises through zero at 1.22 eV, but with an ε₂ of 16 that is too damped to count as a plasmon. The lowest zero that is sharp, or has little loss, is the plasmon at 17.20 eV.", "Up to 8 eV, the mean ε₂ of the transitions between bands has a local peak of 29 at 2.6 eV. It is already over 1 at 0.3 eV, the lowest energy that is looked at, so no onset is given. A clear window, in which it stays under 1 just above the plasmon, is looked for only where the plasmon lies under 5 eV.", "At 633 nm, depending on the polarisation, it reflects 43% across c and 41% along c, a contrast of 2 points.", "Between 0.5 and 5 eV, a small sphere of it in water absorbs with its most prominent peak at 1.35 eV, where its cross-section for each volume is 8.5 μm² per μm³ and ε is 3.0 + 13i. By 5 eV that cross-section has risen further, to 67. The sphere's plasmon needs ε₁ near −3.5 and a small ε₂.", "From 3.05 eV to 3.21 eV, ε₁ is negative for one polarisation and positive for another. But to count as hyperbolic it has to be larger in size than ε₂ in both, and no such range is 0.05 eV wide. Within that stretch it comes nearest at 3.09 eV, where ε is −1.3 + 26i across c and 1.2 + 26i along c."]}, "run_times": {"this_property": ["r²SCAN single point with independent-particle optics (8 atoms, 864 k-points, 139 bands, k·p interpolation between the k-points, spin-polarised): 3.5 min on 4 vCPUs (AMD EPYC)."]}}